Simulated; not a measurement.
{"formula": "Tl2ZnI4", "space_group": "P2_1", "property": "Pockels effect", "method": {"name": "r²SCAN perturbation theory for χ⁽²⁾, the Raman tensors and the Born charges, and r²SCAN+rVV10 finite displacements for the vibrations at Γ, in a clamped cell at 0 K and at low optical frequency", "program": "The DFT code, with our own scripts for combining those by Veithen, Gonze and Ghosez's formula", "known_error": "In our tests on ten bulk crystals with gaps over 1.5 eV in r²SCAN, a main entry was typically 16% from the measured one and 0.6 to 1.3 times it, but three or four times off against films of AlN and GaN, and other entries were rougher."}, "notes": ["r is in Voigt's notation, with x along a, y along b and z normal to both. Symmetry gives the entries that aren't listed, and all change sign in the inverted crystal.", "Each largest value is over all polarisations of the light and directions of the field. The field's sense, which isn't given, is the one that makes r positive, and its parts' signs follow that.", "A field E changes the refractive index n by −n³rE/2.", "The electrons' and the ions' parts are given for the six largest entries only.", "The tests that give the known error had no compound of Tl.", "The values leave out spin–orbit coupling.", "The remaining notes are on the crystal's structure and ground state.", "Without spin–orbit coupling, the gap in r²SCAN+rVV10 of a halide of Tl or Pb is typically about 10% too narrow.", "With spin–orbit coupling a gap in r²SCAN+rVV10 is usually too narrow, so it needn't be nearer the real one than the gap without."], "structure": {"cell": {"a": 7.706, "b": 8.009, "c": 9.214, "beta": 107.61}, "sites": [["Tl", "2a", 0.2321, 0, 0.0566], ["Tl", "2a", 0.2506, 0.9899, 0.5647], ["Zn", "2a", 0.2159, 0.5452, 0.8005], ["I", "2a", 0.0243, 0.2712, 0.7487], ["I", "2a", 0.0345, 0.2799, 0.2679], ["I", "2a", 0.4044, 0.576, 0.0864], ["I", "2a", 0.4123, 0.5689, 0.615]], "relaxed_in": "r²SCAN+rVV10", "starting_structure": "a measured one from the Crystallography Open Database"}, "values": {"largest_r_pm_per_V": 8.21, "largest_n3r_pm_per_V": 87.4, "largest_n3r_over_the_permittivity_along_the_field_pm_per_V": 6.8, "of_the_largest_r": {"light_polarised": "along b", "field": "along b", "electrons_part_pm_per_V": 1.67, "ions_part_pm_per_V": 6.54, "clamped_permittivity_along_the_field": 12.8, "vibrations_that_give_most": [{"frequency_cm-1": 28, "part_pm_per_V": 3.11, "kinetic_energy": "51% on Tl and 47% on I"}, {"frequency_cm-1": 34, "part_pm_per_V": 1.81, "kinetic_energy": "65% on Tl and 31% on I"}, {"frequency_cm-1": 67, "part_pm_per_V": 1.49, "kinetic_energy": "84% on I"}]}, "r_pm_per_V": {"r22": 8.21, "r32": -7.1, "r43": -3.93, "r12": -3.58, "r61": -2.55, "r52": 0.75, "r41": 0.37, "r63": 0.29}, "electrons_parts_pm_per_V": {"r22": 1.67, "r32": -0.66, "r43": -0.69, "r12": -0.34, "r61": -0.35, "r52": 0.04}, "ions_parts_pm_per_V": {"r22": 6.54, "r32": -6.44, "r43": -3.24, "r12": -3.25, "r61": -2.2, "r52": 0.71}, "refractive_indices_for_light_polarised": {"along b": 2.2, "at θ = 81° from z and φ = 0° from x": 2.224, "at θ = 9° from z and φ = 180° from x": 2.255}}, "ground_state": {"method": "r²SCAN+rVV10", "program": "dft", "energy_above_hull_meV_per_atom": 1, "magnetic_order": "none"}, "notes_on_the_results": {"notes": ["The electrons' response keeps r²SCAN's own gap, which is about 3.2 eV on its k-mesh, though a mesh can miss the band edges. The cell is clamped, as above its acoustic resonances, so the part that a piezoelectric strain adds is left out.", "The product n³r is largest for about the same light and field as r.", "The ratio of n³r to the clamped permittivity along the field is largest for about the same light and field as r."]}, "run_times": {"this_property": ["r²SCAN DFPT Raman tensors and χ⁽²⁾ with their ground state (14 atoms, 2×2×2 k-mesh, 4×4×4 k-mesh for the density and further k-points of its own for the field's response): 3.8 min on 16 vCPUs (AMD EPYC).", "r²SCAN+rVV10 finite-difference Γ-point phonons with their ground state (14 atoms, 3×3×3 k-mesh): 3.5 min on 16 vCPUs (AMD EPYC).", "r²SCAN DFPT permittivity and Born charges with their ground state (14 atoms, 3×3×3 k-mesh, further k-points of its own for the field's response): 42 s on 16 vCPUs (AMD EPYC).", "Together these used 2.1 vCPU-hours."]}}